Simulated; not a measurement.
{"property": "binding of a point defect to a dislocation", "host": "GaAs", "host_structure": "zinc-blende", "dislocation": "30° Shockley partial", "burgers_vector": "1/6⟨112⟩, 2.31 Å long", "line": "⟨110⟩", "glide_plane": "{111}", "core": "Ga core", "form": "glide set, with its core atoms paired along the line", "defect": "Te in place of As", "series": ["Substitutes for As, and its vacancy, at the 30° Shockley partial (Ga core) in GaAs, by defect", "Te in place of As at the dislocations of GaAs, by dislocation"], "definition": "The defect's energy in the perfect crystal less that at its best place found at the core, each over the same cell without it, so that a positive value means attraction. The defect is defined by the atoms added and removed, and may take any shape. The main value has the Fermi level at the middle of each method's own gap, and on each side the charge that HSE06 makes stable there, among those found. The cores' own bands keep their filling.", "cell": "A periodic cell of 576 atoms, 16.0 Å long along the line, has two straight dislocations of opposite sign, joined by a ribbon of intrinsic stacking fault. Each lies 19 Å from the nearest other, and the cell was strained to cancel its mean stress, except along the line. The two cores are chemically unlike, and can carry opposite charges, which shifts each one's electrostatic potential. One dislocation takes the defect.", "method": "Plane-wave PAW DFT in our DFT code, at 0 K, with no vibrations or spin–orbit coupling. Every run has a cutoff of 330 eV (the middle of its fade, and below the program's default for many elements), with our DFT code's larger frozen core for As, and Gaussian smearing of 0.01 eV. r²SCAN relaxed the structures, at its own lattice. The values in HSE06 and a dielectric-dependent r²SCAN hybrid (8.6% exact exchange, which is 1/ε∞ in r²SCAN) are single points on those. Each supercell's energy follows our DFT code's search for lower electronic states, magnetic ones included. The reference is a perfect supercell of 576 atoms with the same length along the line. Forces are under 0.02 eV/Å, at the k-point (¼, ¼, ¼). Charged cells have Kumagai and Oba's correction, with r²SCAN's static permittivity (a mean of 13.7), and the two cells are aligned by the potential at the atoms farthest from the cores. A charge counts only where our own test finds its carriers bound to the defect, and not spread through the cell or along a core. A carrier that only a hybrid's own relaxation would trap is missed.", "search": "At the core the learned potential PET-MAD made 68 relaxations, from unlike sites and from random leaps. At each charge of the main search another learned potential relaxed 48 starts. DFT relaxed 16 structures: the lowest of those and some sites picked for their strain or bonding, and at other charges its own lowest and some with a bond opened. The perfect crystal was searched likewise, with 3 in DFT.", "known_errors": "This kind of calculation missed its small check against measurements. In Si, r²SCAN binds neutral O 44% and neutral B 90% more strongly than measured, and neutral Au 53% more weakly, though measurements average over sites. A weaker check of sites, mostly against images of nitride alloys, passed with 9 of 10: in eight cases in GaN, AlN and diamond (four from one experiment) r²SCAN puts the solute on the observed side of the core, as its size alone would, and in GaN it picks the dislocation that gathers more Al, but not the one that gathers more Mg. Binding energies in other hosts, and the charge levels, are unchecked. In 15 repeats, a cell with 1.8 times the atoms changed r²SCAN's binding by 0.025 eV (3%) on average, and by up to 0.08 eV (20%) for a charged dopant in GaAs. In 5, a longer line changed it by 0.016 eV (1%) on average. In 29 random cases, two searches from different seeds, one twice as wide and neither with exchanges of atoms, gave main values within 0.05 eV in 25. For a vacancy and an interstitial in SiC they differed by 0.6 and 0.7 eV (19 and 66%). In 6 cases the energy at some charge differed by over 0.1 eV, so the other charges and the levels are less sure. On 67 bindings in 14 semiconductors, r²SCAN in VASP differed by 0.024 eV (2%) on average, and at most by 0.18 eV (43%), for Cu in InP. That leaves out five in which VASP ended in another spin state, and those in which it gave no value. In 58 tests of r²SCAN, PBEsol and RPBE on small cells, these settings gave forces within 0.5% of those at 600 eV with the default cores.", "doubts": ["A charged defect's binding here includes the electrostatic potential of a charged line, which depends on the distance to the other core, and in a real crystal on its screening."], "charge": {"at_the_core": 1, "in_the_perfect_crystal": 1}, "binding_energy_eV": {"r²SCAN": 0.43, "HSE06": 0.42, "dielectric-dependent r²SCAN hybrid": 0.44}, "agreement": "All find attraction. They span 0.02 eV, or 5% of their mean size.", "by_charge": {"+2": {"r²SCAN at the core": "4 Ga at 2.68–2.74 Å, 1.0 μB, but not stable while the clean core is neutral, so the core itself may hold these carriers", "r²SCAN in the perfect crystal": "not calculated"}, "+1": {"r²SCAN at the core": "4 Ga at 2.70–2.73 Å, 0.0 μB", "r²SCAN in the perfect crystal": "4 Ga at 2.68–2.69 Å, 0.0 μB", "binding_eV": {"r²SCAN": 0.43, "HSE06": 0.42}}, "0": {"r²SCAN at the core": "changes the other dislocation's bonds, probably by passing carriers to it", "r²SCAN in the perfect crystal": "leaves electrons in a band"}, "−1": {"r²SCAN at the core": "changes the other dislocation's bonds, probably by passing carriers to it", "r²SCAN in the perfect crystal": "leaves electrons in a band"}}, "charge_levels": {"about": "Transitions between the charges that count, in eV above the perfect crystal's valence edge, so with no shallow, hydrogen-like ones. HSE06 has only the charges that r²SCAN makes stable, or nearly so, in or near its gap, at the core or in the crystal. The core's are given only within the window in which the clean core stays neutral, as judged by the clean array's bands and by opening a bond to trap two carriers.", "r²SCAN": {"crystal's_gap": 0.96, "in_the_perfect_crystal": "none found", "window": [0.18, 0.88], "at_the_core": "none found", "binding_eV_with_the_Fermi_level_at_the_window's_ends": [0.43, 0.43]}, "HSE06": {"crystal's_gap": 1.36, "in_the_perfect_crystal": "none found", "window": [0.42, 1.27], "at_the_core": "none found", "binding_eV_with_the_Fermi_level_at_the_window's_ends": [0.42, 0.42]}}, "by_place": {"about": "r²SCAN's binding at each unlike place that it relaxed, with the charge +1 there and in the perfect crystal.", "columns": ["x from the core's middle (Å)", "y", "the clean site's volume (% over the crystal's)", "nearest atoms", "binding (eV)"], "rows": [[2.0, -0.3, 9.2, "4 Ga at 2.70–2.73 Å", 0.43], [-1.9, -0.3, 8.5, "4 Ga at 2.69–2.74 Å", 0.41], [-0.5, -3.5, 4.4, "4 Ga at 2.65–2.83 Å", 0.31], [2.3, -0.4, 0.6, "4 Ga at 2.64–2.71 Å", 0.27], [-1.1, 6.4, -2.5, "4 Ga at 2.64–2.68 Å", 0.03], [8.8, -10.2, 0.1, "4 Ga at 2.68–2.69 Å", -0.01, "between the dislocations"]]}, "structures_in_r²SCAN": {"about": "Of the main states. Atoms are given in Å from the guest, with z along the line, and at the core y normal to {111}. The crystal's nearest neighbours are 2.45 Å apart. A Löwdin charge depends on its basis, and suits only a comparison of the two places.", "clean_core": {"period_ang": 8.02, "in_8.02_ang_of_line": {"rings_of_3_4_5_or_7_atoms": {"5": 3}, "atoms_without_their_four_usual_neighbours": {"Ga bonded to 3 As and 1 Ga": 2}}, "shortest_and_longest_bonds_ang": {"Ga–As": [2.41, 2.56], "Ga–Ga": [2.48, 2.48]}, "least_and_greatest_bond_angle_deg": [88, 129]}, "at_the_core": {"ang_from_the_core's_middle": 2.0, "side": "level with its middle", "clean_site's_Voronoi_volume_percent_over_the_crystal's": 9.2, "clean_site's_neighbours": {"Ga": 4}, "electron's_potential_energy_at_the_clean_site_over_the_far_atoms'_eV": 0.24, "nearest_atoms": "4 Ga at 2.70–2.73 Å", "ang_off_its_site": 0.05, "host_atoms_that_moved_over_0.3_bonds": 0, "Lowdin_charge_e": 0.25, "moment_added_to_the_cell_muB": 0.0, "charge_correction_eV": 0.05, "atoms": ["Te 0.00 0.00 0.00", "Ga 1.42 0.87 -2.12", "Ga -0.16 -2.68 -0.42", "Ga 1.44 0.83 2.17", "Ga -2.13 1.13 1.29", "As 1.06 -3.35 1.61", "As -1.96 3.40 0.45", "As 1.48 3.30 -1.79", "As 0.24 -0.07 -4.03", "As 0.22 -0.07 4.07", "As 3.67 -0.07 1.91", "Ga 0.35 4.11 0.27", "As 3.65 -0.07 -2.07", "As -4.14 -0.05 0.73", "As -2.54 -3.26 -0.84", "As 1.49 3.28 2.25", "As 1.07 -3.36 -2.43", "Ga -1.91 1.04 3.74", "Ga -0.11 -2.49 3.61"]}, "in_the_perfect_crystal": {"nearest_atoms": "4 Ga at 2.68–2.69 Å", "ang_off_its_site": 0.0, "host_atoms_that_moved_over_0.3_bonds": 0, "Lowdin_charge_e": 0.3, "moment_added_to_the_cell_muB": 0.0, "charge_correction_eV": 0.06, "atoms": ["Te 0.00 0.00 0.00", "Ga -1.27 0.90 2.19", "Ga -1.27 0.90 -2.19", "Ga 2.53 0.90 0.00", "Ga 0.00 -2.69 0.00", "As 0.01 -0.01 4.05", "As 0.01 -0.01 -4.05", "As 1.18 -3.30 2.03", "As -2.35 -3.30 0.00", "As 1.18 -3.30 -2.04", "As 3.51 -0.01 -2.04", "As 3.51 -0.01 2.04", "As -3.52 -0.01 -2.02", "As -3.52 -0.01 2.02", "As -1.17 3.32 2.02", "As 2.33 3.32 0.00", "As -1.17 3.32 -2.02"]}}, "run_times": ["r²SCAN relaxation of the host alone in the dipole's cell, with a search for lower electronic states, in our DFT code (576 atoms): 48 s on one H200.", "a search of a defect's sites and shapes, with the learned potential PET-MAD, 2 runs (576 atoms): 187 to 218 s each on 16 vCPUs (AMD EPYC).", "r²SCAN relaxation of the defect in the dipole's cell, with a search for lower electronic states, in our DFT code, 10 runs (576 atoms): 50 to 322 s each on one H100.", "relaxations with a learned potential, and not DFT, 7 runs (576 atoms): 4 to 9 s each on one shared H100.", "r²SCAN relaxation of the defect in the dipole's cell, with a search for lower electronic states, in our DFT code, 6 runs (576 atoms): 113 to 268 s each on one H200.", "HSE06 single point of the defect in the dipole's cell, with a search for lower electronic states, in our DFT code, 3 runs (576 atoms): 111 to 112 s each on one H100.", "HSE06 single point of the host alone in the dipole's cell, with a search for lower electronic states, in our DFT code (576 atoms): 93 s on one H100.", "r²SCAN relaxation of carriers that the clean core traps, in the dipole's cell, with a search for lower electronic states, in our DFT code, 2 runs (576 atoms): 45 to 261 s each on one H200.", "HSE06 single point of carriers that the clean core traps, in the dipole's cell, with a search for lower electronic states, in our DFT code (576 atoms): 93 s on one H200.", "dielectric-dependent r²SCAN hybrid single point of the defect in the dipole's cell, with a search for lower electronic states, in our DFT code (576 atoms): 122 s on one H200.", "dielectric-dependent r²SCAN hybrid single point of the host alone in the dipole's cell, with a search for lower electronic states, in our DFT code (576 atoms): 113 s on one H200.", "r²SCAN relaxation of the host alone in the perfect supercell, with a search for lower electronic states, in our DFT code (576 atoms): 41 s on one H100.", "r²SCAN relaxation of the defect in the perfect supercell, with a search for lower electronic states, in our DFT code, 2 runs (576 atoms): 46 to 58 s each on one H200.", "r²SCAN relaxation of the defect in the perfect supercell, with a search for lower electronic states, in our DFT code (576 atoms): 104 s on one H100.", "HSE06 single point of the defect in the perfect supercell, with a search for lower electronic states, in our DFT code (576 atoms): 104 s on one H200.", "HSE06 single point of the host alone in the perfect supercell, with a search for lower electronic states, in our DFT code (576 atoms): 87 s on one H200.", "dielectric-dependent r²SCAN hybrid single point of the defect in the perfect supercell, with a search for lower electronic states, in our DFT code (576 atoms): 125 s on one H200.", "dielectric-dependent r²SCAN hybrid single point of the host alone in the perfect supercell, with a search for lower electronic states, in our DFT code (576 atoms): 114 s on one H200."]}